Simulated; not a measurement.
{"formula": "La5Cu2Al", "space_group": "I4/mcm", "property": "magnetic ground state among collinear orders", "method": {"name": "r²SCAN", "program": "dft", "known_error": "On metals with no moment on V to Ni or in an f shell in our tests, it told rightly whether a magnet has a net moment or is an antiferromagnet in 4 of 7, gave moments to 7 of 18 that have no magnetic order, and made weak magnets' moments several times too large. Its competing phases and elements may have used any of our builds. Put on one zero, their energies agreed within 0.13 meV per atom in nine of ten, but about one magnetic run in fifty ended in another state."}, "notes": ["The moments are spins alone, and a site's is that within a sphere whose radius is about 0.4 of its atom's shortest bond.", "A label such as La2 counts that element's sites, in the structure's order.", "The polarisation is averaged over about 0.1 eV."], "caution": "Some of these results are doubtful; see the notes after them.", "values": {"magnetic_order": "ferromagnetic", "kind_of_order_is_decided_in_this_method": false, "net_moment_μB_per_formula_unit": 0.74, "magnetisation_T": 0.038, "site_moments_μB": {"La2": 0.07}, "spin_polarisation_at_fermi_level_percent": 5, "list_of_orders": [{"order": "parallel spins", "energy_meV_per_magnetic_atom": 0}, {"order": "no moments", "energy_meV_per_magnetic_atom": 5.8}]}, "structure": {"cell": {"a": 8.3, "c": 13.261}, "sites": [["La", "4c", 0, 0, 0], ["La", "16l", 0.1597, 0.6597, 0.1454], ["Cu", "8h", 0.3781, 0.8781, 0], ["Al", "4a", 0, 0, 0.25]], "relaxed_in": "r²SCAN", "starting_structure": "a calculated one from the Alexandria database"}, "ground_state": {"method": "r²SCAN", "program": "dft", "energy_above_hull_meV_per_atom": 41}, "notes_on_the_results": {"notes": ["By their coarse meshes of k-points, the list's energies can be several meV off.", "The magnetic order is undecided, since a rougher run with opposed spins, which are slight within the atomic spheres, ended near or below parallel spins and wasn't followed up. The values are for the lowest of the other states. DFT often gives a metal weak moments that the real one lacks, so this one's may not be real.", "No state is clearly lower than this one, of those found from seven collinear starts. The list's distances and energies, per magnetic atom, are from rougher runs with fewer k-points, on the structure relaxed from parallel spins. With the full k-points, and relaxed only where that promised a gain, the best other state lies 5.4 meV per magnetic atom higher. One rougher run, whose opposed spins are slight within the atomic spheres, ended 2.4 meV per magnetic atom above parallel spins, and isn't counted among the other states. So parallel spins may lead by less or not at all. The atoms that count as magnetic here are 4/5 of the La."]}}